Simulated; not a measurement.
{"formula": "ZrW2O8", "space_group": "P2_13", "property": "electronic permittivity and Born charges", "method": {"name": "HSE06 perturbation theory, with the ions held, on the structure from r²SCAN", "program": "dft", "known_error": "In our tests of HSE06 on 19 crystals without moments, the electronic permittivity was typically 2% from the measured one, and at worst 35% too low."}, "notes": ["The indices and the reflectance, at normal incidence, hold well below the gap and above the vibrations, and the polarisability is by Clausius and Mossotti's relation.", "Tensors have x along a and y in the plane of a and b, and a Born tensor is that of the atom at its site's listed position, with a row for each direction of the field. An element's sites are numbered in the structure's order.", "The structure's stability wasn't tested in HSE06.", "The values leave out spin–orbit coupling.", "The remaining notes are on the crystal's structure and ground state.", "In a wide-gap oxide of Ti, V, Nb, Ta, Mo or W, the gap in r²SCAN is typically 0 to 15% below the measured edge of absorption, by our tests."], "caution": "The crystal's structure or ground state is in some doubt; see the notes after the results.", "values": {"electronic_permittivity": 3.18, "refractive_index": 1.78, "principal_refractive_indices": [1.783, 1.783, 1.783], "birefringence": 0.0, "reflectance_below_the_gap": 0.079, "electronic_polarisability_Å3_per_formula_unit": 19.6, "electronic_permittivity_tensor": [[3.18, 0, 0], [0, 3.18, 0], [0, 0, 3.18]], "born_charges_e": [{"site": "Zr", "mean": 7.09, "tensor": [[7.09, -0.06, -0.41], [-0.41, 7.09, -0.06], [-0.06, -0.41, 7.09]]}, {"site": "W1", "mean": 5.26, "tensor": [[5.26, -0.17, -0.08], [-0.08, 5.26, -0.17], [-0.17, -0.08, 5.26]]}, {"site": "W2", "mean": 4.66, "tensor": [[4.66, -0.31, -0.45], [-0.45, 4.66, -0.31], [-0.31, -0.45, 4.66]]}, {"site": "O1", "mean": -1.25, "tensor": [[-1.25, -0.52, -0.51], [-0.51, -1.25, -0.52], [-0.52, -0.51, -1.25]]}, {"site": "O2", "mean": -1.61, "tensor": [[-1.61, -1.02, -1.0], [-1.0, -1.61, -1.02], [-1.02, -1.0, -1.61]]}, {"site": "O3", "mean": -2.25, "tensor": [[-4.74, 0.98, 0.97], [0.98, -1.02, -0.16], [0.9, -0.14, -1.0]]}, {"site": "O4", "mean": -2.46, "tensor": [[-4.07, 1.45, -1.46], [1.49, -1.67, 0.93], [-1.48, 0.94, -1.65]]}]}, "structure": {"cell": {"a": 9.209}, "sites": [["Zr", "4a", 0.2516, 0.2516, 0.2516], ["W", "4a", 0.5913, 0.5913, 0.5913], ["W", "4a", 0.8497, 0.8497, 0.8497], ["O", "4a", 0.484, 0.484, 0.484], ["O", "4a", 0.7409, 0.7409, 0.7409], ["O", "12b", 0.036, 0.8064, 0.8166], ["O", "12b", 0.0441, 0.3035, 0.188]], "relaxed_in": "r²SCAN", "starting_structure": "a measured one from the Crystallography Open Database"}, "ground_state": {"method": "r²SCAN", "program": "dft", "energy_above_hull_meV_per_atom": 47, "magnetic_order": "none"}, "notes_on_the_results": {"notes": ["The remaining notes are on the crystal's structure and ground state.", "Another structure of this formula, one built by analogy with a form of ZrMo₂O₈, in space group C2/m, lies 5 meV per atom below the crystal."]}, "run_times": {"this_property": ["HSE06 single point (44 atoms, 4 k-points): 93 s on 16 vCPUs (Intel Xeon).", "HSE06 DFPT permittivity and Born charges with their ground state (44 atoms, 4 k-points): 5.3 min on 16 vCPUs (AMD EPYC).", "Together these used 1.8 vCPU-hours."]}}